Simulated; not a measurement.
{"formula": "Mn3ZnC", "space_group": "Pm-3m", "property": "plasma frequency and Fermi velocity", "method": {"name": "r²SCAN", "program": "The DFT code and BoltzTraP2 26.3.1", "known_error": "In our tests on 28 metals, its plasma frequencies missed the measured ones by 13% in the median and were mostly too high, most of all in the magnets Fe and FeSn, at 1.7 and 2.6 times the measured."}, "notes": ["BoltzTraP2 interpolated the bands from 140 irreducible k-points. The sums over the Fermi surface are at 300 K, without spin–orbit coupling. The plasma frequency is Drude's, unscreened. All electrons are taken to have one mean free path λ, which isn't calculated. Correlations that make electrons heavier are left out.", "These are the figures of the magnetic order that is given, and can change much with that order.", "The remaining notes are on the crystal's structure and ground state.", "A non-collinear magnetic order, of which none was calculated, may be lower.", "r²SCAN can give a metal moments that are too large, or that the real one lacks, and can choose the wrong order.", "r²SCAN's large moments on Mn made several metals' volumes over 5% too large in our tests."], "caution": "The crystal's structure or ground state is in some doubt; see the notes after the results.", "values": {"plasma_frequency_eV": 3.88, "rms_fermi_velocity_1e5_m_per_s": 4.39, "resistivity_times_mean_free_path_1e-16_ohm_m2": 15.3, "spin_polarisation_of_current_percent": 38}, "structure": {"cell": {"a": 3.97}, "sites": [["Mn", "3c", 0, 0.5, 0.5], ["Zn", "1a", 0, 0, 0], ["C", "1b", 0.5, 0.5, 0.5]], "relaxed_in": "r²SCAN", "starting_structure": "a calculated one from the Materials Project"}, "ground_state": {"method": "r²SCAN", "program": "dft", "energy_above_hull_meV_per_atom": 0, "magnetic_order": "ferromagnetic", "kind_of_order_is_decided_in_this_method": false}, "notes_on_the_results": {"notes": ["The mean plasma frequency is 3.22 eV for the majority spin and 2.16 eV for the minority spin, which add in squares. In these sums the two spins have 0.16 and 0.21 states per eV and atom, with root-mean-square velocities of 5.54 and 3.25 × 10⁵ m/s. With one relaxation time, the current's spin polarisation is 38%, in favour of the majority spin.", "The remaining notes are on the crystal's structure and ground state.", "The magnetic order is undecided, since the lowest states are too close to rank with confidence."]}, "run_times": {"this_property": ["r²SCAN single point with band energies, 2 runs (5 atoms, 2,048 k-points, spin-polarised): 10 s (bands at 60 k-points) and 14 s (bands at 140 k-points) on 4 vCPUs (AMD EPYC).", "r²SCAN single point with band energies (5 atoms, 2,048 k-points, bands at 320 k-points, spin-polarised): 8 s on 16 vCPUs (AMD EPYC).", "BoltzTraP2, band interpolation and Boltzmann transport, 2 runs (5 atoms, 4 bands): 4 s (140 irreducible k-points) and 5 s (60 irreducible k-points) on 4 vCPUs (AMD EPYC).", "Together these used 4.3 vCPU-minutes."]}}